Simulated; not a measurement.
{"formula": "CaZn2(OH)6·2H2O", "space_group": "P2_1/c", "property": "relaxed structure and formation energy", "method": {"name": "r²SCAN", "program": "dft", "known_error": "On oxides and halides in our tests, it missed measured formation enthalpies by 0.07 eV per atom and volumes by 1% on average. Its competing phases and elements may have used any of our builds. Put on one zero, their energies agreed within 0.13 meV per atom in nine of ten, but about one magnetic run in fifty ended in another state."}, "notes": ["The hull is built from a list of measured and predicted phases of these elements, in the same method. Most of those were relaxed by a learned potential and then loosely by DFT, which in a few left the potential's cell as it was.", "The formation energy leaves out zero-point energy, which matters with so much hydrogen.", "A label such as O1 counts that element's sites, in the structure's order.", "The formation energy is relative to fcc Ca, hcp Zn, O₂ molecules and H₂ molecules.", "The relaxed crystal is itself among the listed phases, one from the Materials Project.", "The gap in r²SCAN is typically 20 to 30% too narrow, by our tests."], "caution": "Some of these results are doubtful; see the notes after them.", "structure": {"cell": {"a": 6.357, "b": 10.862, "c": 5.749, "beta": 103.16}, "sites": [["Ca", "2a", 0, 0, 0], ["Zn", "4e", 0.4646, 0.1673, 0.8384], ["O", "4e", 0.0356, 0.6568, 0.2262], ["O", "4e", 0.1589, 0.1288, 0.7637], ["O", "4e", 0.3446, 0.542, 0.7463], ["O", "4e", 0.4649, 0.6786, 0.3066], ["H", "4e", 0.0331, 0.2398, 0.2732], ["H", "4e", 0.101, 0.1218, 0.5921], ["H", "4e", 0.1927, 0.6697, 0.2417], ["H", "4e", 0.3344, 0.5547, 0.9093], ["H", "4e", 0.4646, 0.1034, 0.2353]], "relaxed_in": "r²SCAN", "before_relaxation": {"source": "a calculated one from the Materials Project", "space_group": "P2_1/c", "cell": {"a": 6.488, "b": 11.075, "c": 5.967, "beta": 102.38}, "sites": [["Ca", "2a", 0, 0, 0], ["Zn", "4e", 0.4694, 0.1666, 0.8433], ["O", "4e", 0.0349, 0.6553, 0.2331], ["O", "4e", 0.1656, 0.1286, 0.7738], ["O", "4e", 0.3423, 0.5385, 0.732], ["O", "4e", 0.4582, 0.6831, 0.3101], ["H", "4e", 0.0339, 0.2368, 0.2651], ["H", "4e", 0.1193, 0.1121, 0.6091], ["H", "4e", 0.1906, 0.6692, 0.2506], ["H", "4e", 0.3242, 0.5544, 0.8877], ["H", "4e", 0.4698, 0.1096, 0.2318]]}}, "values": {"formation_energy_eV_per_atom": -1.396, "energy_above_hull_meV_per_atom": 0, "cohesive_energy_eV_per_atom": 3.83, "band_gap_eV": 4.09, "gap_is_direct": true, "least_direct_gap_eV": 4.09, "density_g_per_cm3": 2.65, "volume_Å3_per_atom": 9.2, "magnetic_order": "none", "dimensions_of_bonding": 3, "is_polar": false, "nearest_neighbours_Å": {"O–H": 0.96, "Zn–O": 1.94, "Ca–O": 2.33}, "neighbours": {"Ca": "6 O (2 at 2.33, 2 at 2.36 and 2 at 2.37 Å) [CaO₆ octahedron, angles 86 to 94°]", "Zn": "4 O at 1.94 to 1.99 Å [ZnO₄ tetrahedron, angles 103 to 116°]", "O1": "2 H at 0.99 and 1.00 Å (108° apart) and 1 Ca at 2.36 Å", "O2 and O3": "1 H at 0.96 to 0.97 Å, 1 Zn at 1.94 to 1.96 Å and 1 Ca at 2.33 to 2.37 Å", "O4": "1 H at 0.99 Å and 2 Zn at 1.97 and 1.99 Å (Zn–O–Zn 118°)", "H1 and H3": "1 O at 0.99 to 1.00 Å, facing 1 O at 1.64 to 1.69 Å (O–H···O 171 to 176°)", "H2 and H5": "1 O at 0.97 to 0.99 Å, facing 1 O at 1.76 to 1.88 Å (O–H···O 163 to 167°)", "H4": "1 O at 0.96 Å, facing 1 O at 2.62 Å (O–H···O 148°)"}, "shortest_distances_of_other_pairs_Å": {"Zn–Zn": 3.39, "Ca–Zn": 3.76}, "lowest_mixture_of_other_formulas": [{"formula": "Zn(OH)2", "space_group": "P2_12_12_1", "share_of_atoms": 0.476, "formation_energy_eV_per_atom": -1.282, "structure_is_from": "the Materials Project"}, {"formula": "H2O", "space_group": "Cmc2_1", "share_of_atoms": 0.286, "formation_energy_eV_per_atom": -1.045, "structure_is_from": "the Materials Project"}, {"formula": "Ca(OH)2", "space_group": "P-3m1", "share_of_atoms": 0.238, "formation_energy_eV_per_atom": -2.018, "structure_is_from": "the Materials Project"}], "energy_above_that_mixture_meV_per_atom": -7}, "notes_on_the_results": {"notes": ["DFT reaches this structure both by itself and after a learned potential has taken the relaxation's first steps. No distortion of lower symmetry was looked for, except any that an order of spins or orbitals brings, so the crystal may be unstable against one.", "Through its 6 O, Ca shares corners with 4 Zn. Through its 4 O, Zn shares corners with 2 Ca and 2 Zn (Zn–O–Zn 118°).", "Learned potentials relaxed some other structures of this formula and put them higher, and DFT didn't calculate them, so one may still be lower.", "No moments survive from a start with parallel spins.", "The band gap is direct, at Γ."]}, "run_times": {"relaxation_and_ground_state": ["The learned potential PET-MAD, first guess at the structure, which DFT may not use (42 atoms): 16 s on 4 vCPUs (Intel Xeon).", "r²SCAN single point, 3 runs (42 atoms): from 10 s (20 k-points, spin-polarised) to 11 s (100 k-points) on 16 vCPUs (AMD EPYC), summing to 32 s.", "r²SCAN relaxation, 2 runs (42 atoms): 9 s (20 k-points, 7 steps) and 14 s (36 k-points, 6 steps) on 16 vCPUs (AMD EPYC).", "r²SCAN single point with band energies, 2 runs (42 atoms, 36 k-points): 15 s (bands at 5 k-points) and 16 s (bands at 84 k-points) on 16 vCPUs (AMD EPYC).", "Together these used 24 vCPU-minutes."]}}